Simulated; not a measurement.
{"formula": "CaFeV(P2O7)2", "space_group": "P1", "property": "relaxed structure and formation energy", "method": {"name": "r²SCAN+U (U = 2.5 eV on Fe and 1 eV on V)", "program": "dft", "known_error": "On oxides and halides with a U in our tests, it missed measured formation enthalpies by 0.03 eV per atom and volumes by 1% on average. Its competing phases and elements may have used any of our builds. Put on one zero, their energies agreed within 0.13 meV per atom in nine of ten, but about one magnetic run in fifty ended in another state."}, "notes": ["A learned potential took the relaxation's first steps, and DFT finished it. No distortion of lower symmetry was looked for, except any that an order of spins or orbitals brings, so the crystal may be unstable against one.", "The hull is built from a list of measured and predicted phases of these elements, in the same method. Most of those were relaxed by a learned potential and then loosely by DFT, which in a few left the potential's cell as it was.", "The energies of the metals with a U, and of O₂, F₂ and Cl₂, each have a shift that is fitted to measured formation enthalpies.", "A label such as P1 counts that element's sites, in the structure's order.", "The formation energy is relative to fcc Ca, Fe's fitted energy, V's fitted energy, black P (measured enthalpies usually start from red P or else from white P, which lies higher) and O₂'s fitted energy.", "Our list of phases has no other structure of this formula, so none was compared.", "In our tests on oxides, the gap in r²SCAN with a U missed measured ones by 0.5 eV on average, and was about as often too wide as too narrow.", "r²SCAN+U can choose the wrong magnetic order, or give one to a crystal that really has none."], "caution": "Some of these results are doubtful; see the notes after them.", "values": {"formation_energy_eV_per_atom": -2.564, "energy_above_hull_meV_per_atom": 19, "band_gap_eV": 1.31, "gap_is_direct": false, "least_direct_gap_eV": 1.34, "density_g_per_cm3": 3.12, "volume_Å3_per_atom": 12.55, "magnetic_order": "ferrimagnetic", "kind_of_order_is_decided_in_this_method": false, "net_moment_μB_per_formula_unit": 3.0, "dimensions_of_bonding": 3, "is_polar": true, "nearest_neighbours_Å": {"P–O": 1.49, "Fe–O": 1.93, "V–O": 1.96, "Ca–O": 2.3}, "neighbours": {"Ca": "7 O (6 at 2.30 to 2.52 and 1 at 3.03 Å) [1 more O at 3.40 Å]", "Fe": "6 O at 1.93 to 2.14 Å [FeO₆ octahedron, uneven bonds, angles 81 to 96°]", "V": "6 O at 1.96 to 2.09 Å [VO₆ octahedron, angles 82 to 100°]", "P1, P2, P3 and P4": "4 O at 1.49 to 1.65 Å", "O1, O7 and O9": "1 P at 1.49 to 1.51 Å and 1 V at 1.96 to 1.99 Å (P–O–V 131 to 144°)", "O2, O8 and O13": "1 P at 1.53 to 1.55 Å, 1 Fe at 2.01 to 2.14 Å (P–O–Fe 128 to 139°) and 1 Ca at 2.30 to 2.40 Å", "O3 and O14": "1 P at 1.52 to 1.54 Å, 1 V at 2.08 to 2.09 Å (P–O–V 126 to 155°) and 1 Ca at 2.34 to 2.51 Å", "O4": "2 P at 1.59 and 1.60 Å (131° apart)", "O5": "2 P at 1.64 and 1.65 Å (126° apart) and 1 Ca at 2.52 Å", "O6, O10 and O11": "1 P at 1.50 to 1.51 Å and 1 Fe at 1.93 to 1.99 Å (P–O–Fe 135 to 160°)", "O12": "1 P at 1.52 Å, 1 V at 2.03 Å (P–O–V 133°) and 1 Ca at 3.03 Å"}, "shortest_distances_of_other_pairs_Å": {"Ca–P": 2.98, "Ca–V": 3.49, "Ca–Fe": 3.51}, "lowest_mixture_of_other_formulas": [{"formula": "CaFe2(P2O7)2", "space_group": "P-1", "share_of_atoms": 0.5, "formation_energy_eV_per_atom": -2.476, "structure_is_by_analogy": true}, {"formula": "CaV2(P2O7)2", "space_group": "P-1", "share_of_atoms": 0.5, "formation_energy_eV_per_atom": -2.69, "structure_is_by_analogy": true}], "energy_above_that_mixture_meV_per_atom": 19}, "structure": {"cell": {"a": 4.835, "b": 7.156, "c": 7.981, "alpha": 89.87, "beta": 89.5, "gamma": 72.67}, "sites": [["Ca", "1a", -0.0031, -0.0028, 0.0043], ["Fe", "1a", 0.5705, 0.4806, 0.0793], ["V", "1a", 0.0146, 0.0104, 0.5669], ["P", "1a", 0.0145, 0.6218, 0.836], ["P", "1a", 0.1871, 0.2522, 0.2711], ["P", "1a", 0.4065, 0.2356, 0.763], ["P", "1a", 0.5747, 0.8566, 0.3352], ["O", "1a", 0.0691, 0.2383, 0.4427], ["O", "1a", 0.1821, 0.6465, 0.9945], ["O", "1a", 0.1963, 0.1112, 0.7712], ["O", "1a", 0.2243, 0.4569, 0.7224], ["O", "1a", 0.3692, 0.0272, 0.2138], ["O", "1a", 0.3845, 0.3785, 0.2614], ["O", "1a", 0.4031, 0.8477, 0.4924], ["O", "1a", 0.5446, 0.235, 0.9353], ["O", "1a", 0.6256, 0.1777, 0.6243], ["O", "1a", 0.638, 0.681, 0.2215], ["O", "1a", 0.7466, 0.5644, 0.8777], ["O", "1a", 0.8468, 0.9179, 0.3616], ["O", "1a", 0.9602, 0.2911, 0.1321], ["O", "1a", 0.9462, 0.8155, 0.7438]], "relaxed_in": "r²SCAN+U (U = 2.5 eV on Fe and 1 eV on V)", "before_relaxation": {"source": "a calculated one from the Materials Project", "space_group": "P1", "cell": {"a": 4.908, "b": 7.195, "c": 8.15, "alpha": 89.94, "beta": 89.5, "gamma": 73.19}, "sites": [["Ca", "1a", 0, 0, 0], ["Fe", "1a", 0.5694, 0.481, 0.0784], ["V", "1a", 0.013, 0.009, 0.5653], ["P", "1a", 0.0224, 0.6201, 0.8356], ["P", "1a", 0.1792, 0.2547, 0.2715], ["P", "1a", 0.4098, 0.2345, 0.7643], ["P", "1a", 0.5663, 0.8591, 0.3324], ["O", "1a", 0.0704, 0.24, 0.4431], ["O", "1a", 0.1927, 0.6511, 0.989], ["O", "1a", 0.2008, 0.109, 0.7705], ["O", "1a", 0.2304, 0.4554, 0.7233], ["O", "1a", 0.3625, 0.031, 0.2135], ["O", "1a", 0.3685, 0.3864, 0.2567], ["O", "1a", 0.3947, 0.8456, 0.4863], ["O", "1a", 0.5433, 0.2349, 0.9357], ["O", "1a", 0.6286, 0.1777, 0.6287], ["O", "1a", 0.631, 0.6861, 0.2172], ["O", "1a", 0.7612, 0.5588, 0.8821], ["O", "1a", 0.8354, 0.9208, 0.3626], ["O", "1a", 0.9482, 0.2887, 0.1378], ["O", "1a", 0.9485, 0.8115, 0.7414]]}}, "notes_on_the_results": {"notes": ["Through its 7 O, Ca shares edges with 1 Fe, 1 V and 2 P, and corners with 1 Fe, 1 V and 4 P. Through its 6 O, Fe shares an edge with 1 Ca, and corners with 1 Ca and 6 P. Through its 6 O, V shares an edge with 1 Ca, and corners with 1 Ca and 6 P. Through their 4 O, P1 and P2 each share an edge with 1 Ca, and corners with 2 Fe, 1 V and 1 P (P–O–P 126 to 131°). Through their 4 O, P3 and P4 each share corners with 2 Ca, 1 Fe, 2 V and 1 P (P–O–P 126 to 131°).", "The magnetic order is undecided, since the lowest states are too close to rank with confidence.", "Occupations of the d shells' natural orbitals, out of 1 for each spin, with U = 2.5 eV on Fe and 1 eV on V: Fe, majority 1.00 × 2, 0.99 × 3 and minority 0.23, 0.20, 0.10, 0.09, 0.07; V, majority 0.99 × 2, 0.23, 0.20, 0.13 and minority 0.20, 0.18, 0.09, 0.07, 0.06.", "The electrons with a U may settle in several states, and this is the lowest that a search found in this cell.", "The band gap is indirect, from Γ to the zone-boundary point k = (0.5, 0, 0.5). Both edges of the gap belong to the minority spin. The least direct gap within one spin lies at Γ. Here k is in the reciprocal axes of the conventional cell."]}, "run_times": {"relaxation_and_ground_state": ["The learned potential PET-OMat, first guess at the structure, which DFT may not use (21 atoms): 11 s on 4 vCPUs (Intel Xeon).", "r²SCAN+U single point, 26 runs: from 13 s (21 atoms, 45 k-points, spin-polarised, light settings) to 1.7 min (42 atoms, 90 k-points, spin-polarised) on 16 vCPUs, summing to 13 min.", "r²SCAN+U single point, 3 runs (21 atoms, light settings): from 18 s to 24 s (both of those: 24 k-points, spin-polarised) on 4 vCPUs (AMD EPYC), summing to 61 s.", "r²SCAN+U search for the lowest filling of the orbitals, 2 runs (21 atoms, 12 k-points, spin-polarised, light settings): 31 s to 1.7 min each on 4 vCPUs (AMD EPYC).", "r²SCAN+U relaxation, 3 runs (21 atoms): from 24 s (160 k-points, 2 steps) to 61 s (45 k-points, spin-polarised, 8 steps) on 16 vCPUs, summing to 2.2 min.", "r²SCAN+U single point with band energies, 2 runs (21 atoms, 160 k-points, spin-polarised): 55 s (bands at 70 k-points) and 61 s (bands at 154 k-points) on 16 vCPUs (AMD EPYC).", "Together these used 4.9 vCPU-hours."]}}